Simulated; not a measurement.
{"formula": "Ba(ClO4)2", "space_group": "Fddd", "property": "Seebeck coefficient against doping and temperature", "of": {"carriers": "electrons"}, "method": {"name": "Boltzmann equation at a constant relaxation time, on HSE06's bands with spin–orbit coupling, as our own script fitted them to its levels and r²SCAN's", "program": "The DFT code and BoltzTraP2 26.3.1", "known_error": "In our only tests with gaps over 1 eV in r²SCAN, on three oxides and TiCoSb, whose gaps reach 2.2 eV, it fell short of all 14 measured coefficients, typically by a third."}, "notes": ["BoltzTraP2 interpolated the bands from 65 k-points that symmetry leaves distinct, and misses further points near the edges by about 2 meV.", "Each mass is that of one parabolic band with as many electrons and the same conductivity or Seebeck coefficient.", "The values without an axis are for grains of all orientations side by side.", "While one sign of carrier conducts, the coefficient depends on how the relaxation time changes with energy, and not on its length. The second set of values has scattering in proportion to the density of states, which in doped crystals missed measurements by more, nearly always falling short, and sometimes had the wrong sign.", "Doping only moves the Fermi level in the static crystal's bands, which is crude at 10²¹ per cm³. Phonon drag and polarons are left out, and whether the crystal can be so doped or so heated isn't calculated.", "The remaining notes are on the crystal's structure and ground state.", "The gap in r²SCAN is typically 20 to 30% too narrow, by our tests."], "caution": "Some of these results are doubtful; see the notes after them.", "structure": {"origin_choice": 2, "cell": {"a": 7.28, "b": 11.703, "c": 14.398}, "sites": [["Ba", "8a", 0.125, 0.125, 0.125], ["Cl", "16f", 0.125, 0.4283, 0.125], ["O", "32h", 0.0318, 0.2478, 0.8557], ["O", "32h", 0.0877, 0.3534, 0.2042]], "relaxed_in": "r²SCAN", "starting_structure": "a measured one from the Crystallography Open Database"}, "values": {"net_doping_per_cm3": [1e+18, 1e+19, 1e+20, 1e+21], "seebeck_coefficient_microvolt_per_K": {"300 K": [-427, -238, -125, -114], "600 K": [-648, -453, -281, -158], "900 K": [-752, -554, -362, -191]}, "seebeck_coefficient_with_scattering_by_density_of_states_microvolt_per_K": {"300 K": [-358, -168, -8, 44], "600 K": [-502, -305, -119, 12], "900 K": [-595, -397, -203, -39]}, "seebeck_coefficient_by_axis_microvolt_per_K": {"a": {"300 K": [-434, -245, -127, -112], "600 K": [-650, -454, -281, -156], "900 K": [-753, -555, -363, -192]}, "b": {"300 K": [-444, -258, -159, -121], "600 K": [-682, -486, -310, -166], "900 K": [-767, -569, -375, -193]}, "c": {"300 K": [-405, -213, -78, -94], "600 K": [-593, -398, -227, -141], "900 K": [-718, -520, -331, -183]}}, "conductivity_over_relaxation_time_1e18_per_ohm_m_s": {"300 K": [0.041, 0.39, 2.5, 11], "600 K": [0.017, 0.17, 1.5, 10], "900 K": [0.011, 0.11, 1.0, 8.7]}, "conductivity_over_relaxation_time_by_axis_1e18_per_ohm_m_s": {"a": {"300 K": [0.044, 0.42, 2.8, 13], "600 K": [0.019, 0.19, 1.7, 11], "900 K": [0.012, 0.12, 1.2, 9.6]}, "b": {"300 K": [0.038, 0.36, 2.6, 17], "600 K": [0.02, 0.2, 1.8, 15], "900 K": [0.014, 0.14, 1.4, 12]}, "c": {"300 K": [0.042, 0.39, 2.0, 4.8], "600 K": [0.013, 0.12, 0.98, 4.8], "900 K": [0.0064, 0.063, 0.59, 4.2]}}, "fermi_level_above_the_conduction_band_bottom_eV": {"300 K": [-0.06, 0.0, 0.09, 0.18], "600 K": [-0.23, -0.12, 0.01, 0.15], "900 K": [-0.45, -0.27, -0.09, 0.11]}, "conductivity_mass_in_electron_masses": {"300 K": [0.68, 0.72, 1.1, 2.5], "600 K": [1.6, 1.7, 1.9, 2.8], "900 K": [2.6, 2.6, 2.7, 3.3]}, "seebeck_mass_in_electron_masses": {"300 K": [0.6, 0.62, 1.0, 4.2], "600 K": [1.7, 1.7, 2.0, 3.3], "900 K": [2.5, 2.5, 2.6, 2.9]}, "highest_power_factor_over_relaxation_time_1e10_W_per_m_K2_s": {"300 K": 15, "600 K": 26, "900 K": 31}, "doping_at_that_power_factor_per_cm3": {"300 K": 1e+21, "600 K": 1e+21, "900 K": 1e+21}, "seebeck_coefficient_at_that_power_factor_microvolt_per_K": {"300 K": -114, "600 K": -158, "900 K": -191}, "gap_of_these_bands_eV": 8.01}, "ground_state": {"method": "r²SCAN", "program": "dft", "energy_above_hull_meV_per_atom": 81, "magnetic_order": "none"}, "notes_on_the_results": {"notes": ["The bands are r²SCAN's, corrected by a fit to HSE06's own levels at 38 k-points. Near the edges the fit misses a point that is left out of it by about 4 meV, on average.", "The bands have a gap of 8.01 eV, against a gap of 6.72 eV in r²SCAN with spin–orbit coupling.", "Within 0.3 eV of their bottom, the conduction bands have minima at Γ (one valley), at Γ (one valley, 0.19 eV higher) and at a point near k = (0.68, 0.01, 0.01) (2 valleys, 0.30 eV higher). Here k is in the reciprocal axes of the conventional cell. Valleys with a barrier of under 15 meV between them count as one.", "The highest power factor is sought among the dopings of 10¹⁷ to 10²¹ per cm³ that give the coefficient the carriers' own sign, and leave the Fermi level within 0.5 eV of the gap. At 300, 600 and 900 K it is still rising at one of those limits."]}, "run_times": {"this_property": ["r²SCAN+SOC single point with band energies, 5 runs (22 atoms, 32 k-points): from 8 s (bands at 4 k-points) to 52 s (bands at 54 k-points) on 16 vCPUs, summing to 98 s.", "Gaussian-process model of a hybrid's correction to the bands, 3 runs: 1 s each on 4 vCPUs (AMD EPYC), summing to 3 s.", "HSE06+SOC single point with band energies, 4 runs (22 atoms, 3×3×3 k-mesh, light settings): from 46 s (bands at 6 k-points) to 2.5 min (bands at 9 k-points) on 32 vCPUs, summing to 7.4 min.", "BoltzTraP2, band interpolation and Boltzmann transport (22 atoms, 20 bands, 65 irreducible k-points): 6 s on 4 vCPUs (AMD EPYC).", "BoltzTraP2, band interpolation and search for valleys (22 atoms, 20 bands, 65 irreducible k-points): 3 s on 4 vCPUs (AMD EPYC).", "Together these used 4.4 vCPU-hours."]}}